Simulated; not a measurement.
{"formula": "Be4Si2O7(OH)2", "space_group": "Cmc2_1", "property": "Seebeck coefficient against doping and temperature", "of": {"carriers": "electrons"}, "method": {"name": "Boltzmann equation at a constant relaxation time, on r²SCAN's bands with spin–orbit coupling", "program": "The DFT code and BoltzTraP2 26.3.1", "known_error": "In our only tests with gaps over 1 eV in r²SCAN, on three oxides and TiCoSb, whose gaps reach 2.2 eV, it fell short of all 14 measured coefficients, typically by a third."}, "notes": ["BoltzTraP2 interpolated the bands from 118 k-points that symmetry leaves distinct, and misses further points near the edges by about 3 meV.", "Each mass is that of one parabolic band with as many electrons and the same conductivity or Seebeck coefficient.", "The values without an axis are for grains of all orientations side by side.", "While one sign of carrier conducts, the coefficient depends on how the relaxation time changes with energy, and not on its length. The second set of values has scattering in proportion to the density of states, which in doped crystals missed measurements by more, nearly always falling short, and sometimes had the wrong sign.", "The highest power factor is sought among the dopings of 10¹⁷ to 10²¹ per cm³ that give the coefficient the carriers' own sign, and leave the Fermi level within 0.5 eV of the gap.", "Doping only moves the Fermi level in the static crystal's bands, which is crude at 10²¹ per cm³. Phonon drag and polarons are left out, and whether the crystal can be so doped or so heated isn't calculated.", "The remaining notes are on the crystal's structure and ground state.", "The gap in r²SCAN is typically 20 to 30% too narrow, by our tests."], "caution": "Some of these results are doubtful; see the notes after them.", "structure": {"cell": {"a": 8.703, "b": 15.224, "c": 4.564}, "sites": [["Be", "8b", 0.1723, 0.0528, 0], ["Be", "8b", 0.1737, 0.2797, 0.4949], ["H", "4a", 0, 0.1336, 0.7932], ["H", "4a", 0, 0.1997, 0.2804], ["Si", "8b", 0.1749, 0.3859, 0.9966], ["O", "4a", 0, 0.089, 0.9438], ["O", "4a", 0, 0.2439, 0.433], ["O", "4a", 0, 0.4159, 0.9345], ["O", "8b", 0.2065, 0.2905, 0.8448], ["O", "8b", 0.2085, 0.0429, 0.3499], ["O", "8b", 0.2098, 0.3757, 0.345]], "relaxed_in": "r²SCAN", "starting_structure": "a measured one from the Crystallography Open Database"}, "values": {"net_doping_per_cm3": [1e+18, 1e+19, 1e+20, 1e+21], "seebeck_coefficient_microvolt_per_K": {"300 K": [-410, -219, -72, null], "600 K": [-500, -305, -129, null], "900 K": [-554, -357, -172, null]}, "seebeck_coefficient_with_scattering_by_density_of_states_microvolt_per_K": {"300 K": [-361, -176, -47, null], "600 K": [-452, -258, -92, null], "900 K": [-504, -308, -130, null]}, "seebeck_coefficient_by_axis_microvolt_per_K": {"a": {"300 K": [-410, -219, -71, null], "600 K": [-500, -305, -129, null], "900 K": [-555, -358, -173, null]}, "b": {"300 K": [-410, -219, -72, null], "600 K": [-500, -304, -128, null], "900 K": [-553, -356, -171, null]}, "c": {"300 K": [-410, -219, -72, null], "600 K": [-501, -305, -130, null], "900 K": [-554, -358, -173, null]}}, "conductivity_over_relaxation_time_1e18_per_ohm_m_s": {"300 K": [0.053, 0.53, 5.1, null], "600 K": [0.052, 0.52, 5.0, null], "900 K": [0.05, 0.5, 4.9, null]}, "conductivity_over_relaxation_time_by_axis_1e18_per_ohm_m_s": {"a": {"300 K": [0.052, 0.52, 5.0, null], "600 K": [0.051, 0.51, 5.0, null], "900 K": [0.05, 0.5, 4.9, null]}, "b": {"300 K": [0.052, 0.52, 5.0, null], "600 K": [0.051, 0.51, 4.9, null], "900 K": [0.05, 0.49, 4.8, null]}, "c": {"300 K": [0.054, 0.54, 5.2, null], "600 K": [0.053, 0.53, 5.2, null], "900 K": [0.052, 0.52, 5.1, null]}}, "fermi_level_above_the_conduction_band_bottom_eV": {"300 K": [-0.06, 0.01, 0.14, null], "600 K": [-0.17, -0.05, 0.13, null], "900 K": [-0.31, -0.12, 0.1, null]}, "conductivity_mass_in_electron_masses": {"300 K": [0.53, 0.53, 0.55, null], "600 K": [0.55, 0.55, 0.56, null], "900 K": [0.56, 0.56, 0.57, null]}, "seebeck_mass_in_electron_masses": {"300 K": [0.52, 0.52, 0.53, null], "600 K": [0.53, 0.53, 0.53, null], "900 K": [0.53, 0.53, 0.54, null]}, "highest_power_factor_over_relaxation_time_1e10_W_per_m_K2_s": {"300 K": 3.0, "600 K": 8.4, "900 K": 15}, "doping_at_that_power_factor_per_cm3": {"300 K": 3e+19, "600 K": 1e+20, "900 K": 2e+20}, "seebeck_coefficient_at_that_power_factor_microvolt_per_K": {"300 K": -130, "600 K": -132, "900 K": -131}, "gap_of_these_bands_eV": 6.62}, "ground_state": {"method": "r²SCAN", "program": "dft", "energy_above_hull_meV_per_atom": 0, "magnetic_order": "none"}, "notes_on_the_results": {"notes": ["The bands have a gap of 6.62 eV, against a gap of 6.62 eV without spin–orbit coupling.", "Within 0.3 eV of their bottom, the conduction bands have minima at Γ (one valley).", "A null Seebeck coefficient at one doping is where the Fermi level would lie over 0.5 eV beyond the gap, which wasn't calculated."]}, "run_times": {"this_property": ["r²SCAN+SOC single point with band energies, 3 runs (34 atoms, 32 k-points): from 31 s (bands at 30 k-points) to 72 s (bands at 101 k-points) on 16 vCPUs, summing to 2.4 min.", "BoltzTraP2, band interpolation and Boltzmann transport (34 atoms, 30 bands, 118 irreducible k-points): 4 s on 4 vCPUs (AMD EPYC).", "BoltzTraP2, band interpolation and search for valleys (34 atoms, 30 bands, 118 irreducible k-points): 2 s on 4 vCPUs (AMD EPYC).", "Together these used 39 vCPU-minutes."]}}